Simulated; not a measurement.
{"series": "added H (3/2 for each (1×1) cell), on bare (100) faces of the class: group IV", "what_changes": "the material, and with it the slab's cell and thickness", "about": "These values are gathered from the members' own records, and the series may have further members that aren't given here. A pair of members is compared in the methods that have both. The methods disagree on it if two put it in opposite orders, each by more than any stated margin, and it's otherwise too close to tell if one is within that margin. Signs are counted likewise. A percentage is null where the mean size is within the margin. Agreement between methods doesn't show that they're right.", "quantities": [{"quantity": "the mean energy of 1/2 H₂(g) → H(surface), in eV", "methods_and_checks": ["r²SCAN+rVV10, on the lowest structures that a search on learned potentials and DFT's relaxations found. A mean or a change counts from the starting surface. RPBE, rev-vdW-DF2 and HSE06 are single points on the r²SCAN+rVV10 structures and lattice, and of those only rev-vdW-DF2 has dispersion. The cell keeps the untreated lattice, so a modified layer can be strained. Energies have no zero-point, thermal or spin–orbit terms, and none is a barrier. Against measurements, r²SCAN+rVV10 overbound atoms on metals by a mean 12% of their bonds (28% for halogens), where RPBE erred by 5%, and its shifts of levels were off by 38%. Both missed our marks. No binding energy was checked on a semiconductor."], "members": [{"member": "bare Ge(100), with buckled dimers (p(2×2)), at 9.4 per nm²", "note": "Back bonds broken in the cell: 2. Added atoms that lie beneath a neighbour: 0. Atoms other than H, N, O, S and halogens that lie over 1.2 Å from the starting places that they best match: 2 Ge (up to 1.3 Å).", "r²SCAN+rVV10": -0.44, "RPBE": -0.21, "rev-vdW-DF2": -0.28, "HSE06": -0.42}, {"member": "bare Si(100), with buckled dimers (p(2×2)), at 10.2 per nm²", "note": "Back bonds broken in the cell: 2. Added atoms that lie beneath a neighbour: 0. Atoms other than H, N, O, S and halogens that lie over 1.2 Å from the starting places that they best match: 2 Si (up to 1.3 Å).", "r²SCAN+rVV10": -0.76, "RPBE": -0.58, "rev-vdW-DF2": -0.67, "HSE06": -0.75}, {"member": "bare Si₀.₅Ge₀.₅(100), with buckled dimers (p(2×2)), at 9.8 per nm²", "note": "Back bonds broken in the cell: 4. Added atoms that lie beneath a neighbour: 0. Atoms other than H, N, O, S and halogens that lie over 1.2 Å from the starting places that they best match: 2 Ge (up to 1.5 Å) and 2 Si (up to 1.8 Å). New bonds among the surface's own atoms: 2 Ge–Si.", "r²SCAN+rVV10": -0.59, "RPBE": -0.38, "rev-vdW-DF2": -0.46, "HSE06": -0.58}, {"member": "bare diamond(100), with symmetric dimers (2×1), at 23.7 per nm²", "note": "Back bonds broken in the cell: 6. Added atoms that lie beneath a neighbour: 0. Atoms other than H, N, O, S and halogens that lie over 1.2 Å from the starting places that they best match: 2 C (up to 3.3 Å; 2 lifted by over 1.5 Å, and at most 1.5). New bonds among the surface's own atoms: 2 C–C.", "r²SCAN+rVV10": -1.35, "RPBE": -1.15, "rev-vdW-DF2": -1.24, "HSE06": -1.36}], "agreement": {"margin": 0.03, "all methods": {"on_each_member's_sign": {"agree": 4, "disagree": 0}, "on_each_pair's_order": {"agree": 6, "disagree": 0}}, "RPBE against r²SCAN+rVV10": {"on_each_member's_sign": {"agree": 4, "disagree": 0}, "on_each_pair's_order": {"agree": 6, "disagree": 0}, "mean_difference": 0.205, "mean_absolute_difference_as_percent_of_the_mean_size": 26.1, "mean_absolute_difference_in_changes_between_members_as_percent_of_their_mean_size": 5.5}, "rev-vdW-DF2 against r²SCAN+rVV10": {"on_each_member's_sign": {"agree": 4, "disagree": 0}, "on_each_pair's_order": {"agree": 6, "disagree": 0}, "mean_difference": 0.122, "mean_absolute_difference_as_percent_of_the_mean_size": 15.6, "mean_absolute_difference_in_changes_between_members_as_percent_of_their_mean_size": 7.9}, "HSE06 against r²SCAN+rVV10": {"on_each_member's_sign": {"agree": 4, "disagree": 0}, "on_each_pair's_order": {"agree": 6, "disagree": 0}, "mean_difference": 0.0075, "mean_absolute_difference_as_percent_of_the_mean_size": 1.6, "mean_absolute_difference_in_changes_between_members_as_percent_of_their_mean_size": 3.1}}}, {"quantity": "the rise of the vacuum level over the slab's inside, in eV", "methods_and_checks": ["r²SCAN+rVV10, on the lowest structures that a search on learned potentials and DFT's relaxations found. A mean or a change counts from the starting surface. RPBE, rev-vdW-DF2 and HSE06 are single points on the r²SCAN+rVV10 structures and lattice, and of those only rev-vdW-DF2 has dispersion. The cell keeps the untreated lattice, so a modified layer can be strained. Energies have no zero-point, thermal or spin–orbit terms, and none is a barrier. Against measurements, r²SCAN+rVV10 overbound atoms on metals by a mean 12% of their bonds (28% for halogens), where RPBE erred by 5%, and its shifts of levels were off by 38%. Both missed our marks. No binding energy was checked on a semiconductor. A rebuilt layer's shift of levels depends on the structure that its search ended in, which all the methods share. In 76 such layers a second search moved it by a mean 22% (0.24 eV) in r²SCAN+rVV10, and by up to 2 eV, with a change of sign. It moved 78 plain overlayers' shifts by a mean 4%, and seven of those by 0.05 to 0.5 eV."], "members": [{"member": "bare Ge(100), with buckled dimers (p(2×2)), at 9.4 per nm²", "r²SCAN+rVV10": -0.2, "RPBE": -0.07, "rev-vdW-DF2": -0.06, "HSE06": -0.13}, {"member": "bare Si(100), with buckled dimers (p(2×2)), at 10.2 per nm²", "r²SCAN+rVV10": -0.39, "RPBE": -0.31, "rev-vdW-DF2": -0.3, "HSE06": -0.37}, {"member": "bare Si₀.₅Ge₀.₅(100), with buckled dimers (p(2×2)), at 9.8 per nm²", "r²SCAN+rVV10": -0.31, "RPBE": -0.18, "rev-vdW-DF2": -0.18, "HSE06": -0.25}, {"member": "bare diamond(100), with symmetric dimers (2×1), at 23.7 per nm²", "r²SCAN+rVV10": -2.76, "RPBE": -2.73, "rev-vdW-DF2": -2.79, "HSE06": -2.81}], "agreement": {"margin": 0.03, "all methods": {"on_each_member's_sign": {"agree": 4, "disagree": 0}, "on_each_pair's_order": {"agree": 6, "disagree": 0}}, "RPBE against r²SCAN+rVV10": {"on_each_member's_sign": {"agree": 4, "disagree": 0}, "on_each_pair's_order": {"agree": 6, "disagree": 0}, "mean_difference": 0.0925, "mean_absolute_difference_as_percent_of_the_mean_size": 10.1, "mean_absolute_difference_in_changes_between_members_as_percent_of_their_mean_size": 4.5}, "rev-vdW-DF2 against r²SCAN+rVV10": {"on_each_member's_sign": {"agree": 4, "disagree": 0}, "on_each_pair's_order": {"agree": 6, "disagree": 0}, "mean_difference": 0.0825, "mean_absolute_difference_as_percent_of_the_mean_size": 10.7, "mean_absolute_difference_in_changes_between_members_as_percent_of_their_mean_size": 7.1}, "HSE06 against r²SCAN+rVV10": {"on_each_member's_sign": {"agree": 4, "disagree": 0}, "on_each_pair's_order": {"agree": 6, "disagree": 0}, "mean_difference": 0.025, "mean_absolute_difference_as_percent_of_the_mean_size": 5.5, "mean_absolute_difference_in_changes_between_members_as_percent_of_their_mean_size": 5.2}}}]}